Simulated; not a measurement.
{"formula": "C16H12BrN3S", "space_group": "P-1", "property": "band gap", "method": {"name": "HSE06, without phonons or spin–orbit coupling, but for the values that name the coupling", "program": "dft", "known_error": ""}, "notes": ["Coordinates of k are in the reciprocal axes of the conventional cell."], "values": {"band_gap_eV": 1.6, "gap_type": "indirect", "valence_top_at": "zone-boundary point k = (0, 0.5, 0)", "conduction_bottom_at": "Γ", "least_direct_gap_eV": 1.65, "least_direct_gap_at": "Γ", "band_gap_with_spin_orbit_eV": 1.6}, "structure": {"cell": {"a": 6.809, "b": 8.16, "c": 13.614, "alpha": 100.6, "beta": 103.7, "gamma": 102.98}, "sites": [["C", "2i", 0.0841, 0.2804, 0.0607], ["C", "2i", 0.104, 0.0712, 0.2047], ["C", "2i", 0.1155, 0.9681, 0.2744], ["C", "2i", 0.1715, 0.2543, 0.2401], ["C", "2i", 0.1971, 0.0405, 0.3827], ["C", "2i", 0.215, 0.939, 0.4555], ["C", "2i", 0.2213, 0.5983, 0.5879], ["C", "2i", 0.2261, 0.5448, 0.2114], ["C", "2i", 0.2383, 0.5124, 0.669], ["C", "2i", 0.2375, 0.8612, 0.5237], ["C", "2i", 0.2522, 0.3272, 0.349], ["C", "2i", 0.2627, 0.7774, 0.6049], ["C", "2i", 0.2649, 0.2228, 0.4177], ["C", "2i", 0.3037, 0.6049, 0.7715], ["C", "2i", 0.3349, 0.8748, 0.7118], ["C", "2i", 0.3564, 0.7876, 0.7951], ["H", "2i", 0.0774, 0.8046, 0.9623], ["H", "2i", 0.0406, 0.0098, 0.122], ["H", "2i", 0.0589, 0.8282, 0.2449], ["H", "2i", 0.0846, 0.3833, 0.0201], ["H", "2i", 0.1394, 0.586, 0.2651], ["H", "2i", 0.1861, 0.2051, 0.0353], ["H", "2i", 0.1717, 0.5201, 0.5084], ["H", "2i", 0.1946, 0.604, 0.1462], ["H", "2i", 0.1984, 0.3716, 0.6495], ["H", "2i", 0.3093, 0.4667, 0.3792], ["H", "2i", 0.3315, 0.281, 0.5008], ["H", "2i", 0.3945, 0.5947, 0.2529], ["N", "2i", 0.1598, 0.3577, 0.172], ["N", "2i", 0.3907, 0.0477, 0.7469], ["N", "2i", 0.428, 0.8963, 0.8905], ["S", "2i", 0.4622, 0.0902, 0.8726], ["Br", "2i", 0.3293, 0.4949, 0.8824]], "relaxed_in": "r²SCAN+rVV10", "starting_structure": "a measured one from the Crystallography Open Database"}, "ground_state": {"method": "r²SCAN+rVV10", "program": "dft", "energy_above_hull_meV_per_atom": 326, "band_gap_eV": 1.05, "magnetic_order": "none"}, "notes_on_the_results": {"notes": ["Spin–orbit coupling doesn't change the gap in r²SCAN on this structure, and so is taken not to change HSE06's."]}, "run_times": {"this_property": ["HSE06 single point with band energies (66 atoms, 18 k-points, bands at 6 k-points): 54 s on 32 vCPUs (Intel Xeon).", "r²SCAN single point, 2 runs (66 atoms): 20 s (16 k-points) and 35 s (72 k-points) on 16 vCPUs (Intel Xeon).", "r²SCAN single point with band energies, 2 runs (66 atoms, 16 k-points): 39 s (bands at 29 k-points) and 91 s (bands at 94 k-points) on 16 vCPUs (Intel Xeon).", "r²SCAN+SOC single point with band energies (66 atoms, 16 k-points, with a search for the band edges over many further k-points): 30 s on 16 vCPUs (Intel Xeon).", "Together these used 86 vCPU-minutes.", "Of these, the runs added for a study of the band edges with spin–orbit coupling (methods run: r²SCAN, r²SCAN+SOC) used 57 vCPU-minutes.", "A calculation may also rest on runs that weren't added for it."]}}